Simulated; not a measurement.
{"formula": "LaGaSe2", "space_group": "Pm", "property": "Raman spectrum", "method": {"name": "harmonic modes at Γ, from force constants by displacements in r²SCAN+rVV10, and Born charges and Raman tensors by perturbation theory in r²SCAN, with Placzek's formula for a powder's areas at 532 nm and 300 K, off resonance", "program": "The DFT code, with our own scripts for the modes, their symmetries and their areas", "known_error": "In our tests on 40 insulators, half of 110 measured Raman lines were met within 1.4%, and nine in ten within 7%; the line of largest area was the one that is measured strongest in 8 of 10 crystals (whose spectra we took from memory), and no efficiency was set against a measured one."}, "notes": ["Strongest means of largest area. Widths aren't calculated, and a narrow line may stand taller.", "Only a few kinds of bond are examined in naming a mode's motion, so it may also stretch others.", "Stability away from Γ wasn't calculated."], "caution": "Some of these results are doubtful; see the notes after them.", "structure": {"cell": {"a": 4.212, "b": 4.24, "c": 5.866, "beta": 110.11}, "sites": [["La", "1a", 0, 0, 0], ["Ga", "1b", 0.3267, 0.5, 0.4151], ["Se", "1a", 0.7149, 0, 0.4231], ["Se", "1b", 0.4369, 0.5, 0.8574]], "relaxed_in": "r²SCAN+rVV10", "starting_structure": "a calculated one from the Alexandria database"}, "values": {"lines_allowed_by_symmetry": 9, "strongest_line_cm-1": 136, "strongest_line_percent_of_area": 36, "strongest_line_efficiency_1e-9_per_cm_per_sr": 11000, "total_efficiency_1e-9_per_cm_per_sr": 31000, "lines": [{"frequency_cm-1": 81, "symmetry": "A′", "area_percent_of_strongest": 43, "kinetic_energy_and_motion": "Ga 58%, La 22%, Se 20%"}, {"frequency_cm-1": 95, "symmetry": "A″", "area_percent_of_strongest": 3, "kinetic_energy_and_motion": "Se 53%, La 28%, Ga 19%"}, {"frequency_cm-1": 135, "symmetry": "A″", "area_percent_of_strongest": 65, "kinetic_energy_and_motion": "Ga 55%, Se 43%; stretches Ga–Se"}, {"frequency_cm-1": 136, "symmetry": "A′", "area_percent_of_strongest": 100, "kinetic_energy_and_motion": "Se 56%, La 33%"}, {"frequency_cm-1": 148, "symmetry": "A′", "area_percent_of_strongest": 10, "kinetic_energy_and_motion": "Se 74%"}, {"frequency_cm-1": 151, "symmetry": "A′", "area_percent_of_strongest": 32, "kinetic_energy_and_motion": "Se 71%, La 25%"}, {"frequency_cm-1": 161, "symmetry": "A′", "area_percent_of_strongest": 11, "kinetic_energy_and_motion": "Se 55%, La 30%, Ga 15%"}, {"frequency_cm-1": 161, "symmetry": "A″", "area_percent_of_strongest": 10, "kinetic_energy_and_motion": "Se 61%, La 31%"}, {"frequency_cm-1": 225, "symmetry": "A′", "area_percent_of_strongest": 4, "kinetic_energy_and_motion": "Ga 59%, Se 38%; stretches Ga–Se"}], "optical_modes_by_where_symmetry_allows_them": {"Raman and infrared": "6A′ + 3A″"}, "mean_electronic_permittivity": 11.68}, "ground_state": {"method": "r²SCAN+rVV10", "program": "dft", "energy_above_hull_meV_per_atom": 28, "magnetic_order": "none"}, "notes_on_the_results": {"notes": ["A spectrum might not resolve the strongest and the line at 135.0 cm⁻¹. As one line, they would have an efficiency of 18352 × 10⁻⁹ per cm and steradian, but only vibrations that symmetry makes equal count as one line here.", "In the vibration at 136 cm⁻¹, with the largest move of an atom taken as 0.1 Å, the first-order changes of length include +0.03 to +0.08 Å for Ga–Se (2.47 to 2.67 Å long, and changing most at 2.67) and −0.08 to +0.14 Å for La–Se (3.07 to 3.18 Å long, and changing most at 3.18).", "For the three strongest lines, the sites with at least 15% of the kinetic energy are: La (33%), Se1 (30%) and Se2 (25%) in the A′ line at 136 cm⁻¹; Ga (55%) and Se1 (30%) in the A″ line at 135 cm⁻¹; Ga (58%) and La (22%) in the A′ line at 81 cm⁻¹. An element's sites are numbered in the structure's order.", "With a least direct gap of only 1.46 eV in r²SCAN+rVV10, the Raman strengths are rough, and in our test a gap of 1.2 eV gave ZnO the wrong strongest line. They grow fast as a gap narrows, so any error in the gap shows in them, and a laser of 2.33 eV that is near the real gap, or above it, gives other strengths, by resonance.", "Polar modes are given at their transverse frequencies, with only the Raman area that is scattered within about 15 cm⁻¹ of those. Their longitudinal and oblique waves scatter at other frequencies, up to 239 cm⁻¹, and are left out of the lines, the total and the shares.", "The remaining notes are on the crystal's structure and ground state.", "At its size, the gap in r²SCAN+rVV10 is typically 20 to 40% too narrow, by our tests, and can be under half the real one."]}, "run_times": {"this_property": ["r²SCAN+rVV10 finite-difference Γ-point phonons with their ground state (4 atoms, 216 k-points): 2.0 min on 4 vCPUs (Intel Xeon).", "r²SCAN DFPT permittivity and Born charges with their ground state (4 atoms, 216 k-points, further k-points of its own for the field's response): 49 s on 4 vCPUs (AMD EPYC 9R45).", "r²SCAN DFPT Raman tensors and χ⁽²⁾ with their ground state (4 atoms, 144 k-points, 1,521-point k-mesh for the density and further k-points of its own for the field's response): 7.0 min on 16 vCPUs (Intel Xeon).", "Together these used 2.0 vCPU-hours."]}}